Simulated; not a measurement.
{"formula": "Zr5CoPb3", "space_group": "P6_3/mcm", "property": "Bader charges", "method": {"name": "r²SCAN, with Bader's analysis of the density", "program": "our DFT code", "known_error": "In our tests on over 100 crystals, our DFT code's and VASP's mean charges of an element differed by 0.01 e in the median, and by about 0.3 e at most, in perchlorates, where our DFT code's match a calculation with all the electrons."}, "notes": ["Sites are numbered by element in the order of the structure's list, and are given only where an element's atoms differ by 0.05 e or more.", "A Bader charge is not an oxidation state: in a salt it's usually smaller, and in an alloy it also counts how the atoms share the space.", "Our own script averages the atoms' charges, and gives any maximum of the density on a bond between two like atoms of a non-metal or metalloid to those atoms.", "Electrons between the atoms, as in an electride, count as an atom's unless the density has a maximum there.", "The values leave out spin–orbit coupling.", "The remaining notes are on the crystal's structure and ground state.", "r²SCAN can give a metal moments that are too large, or that the real one lacks, and can choose the wrong order."], "values": {"mean_charges_e": {"Zr": 1.19, "Co": -1.49, "Pb": -1.48}, "charges_of_unlike_sites_e": {"Zr1": 0.98, "Zr2": 1.32}, "mean_basin_volumes_Å3": {"Zr": 17.0, "Co": 19.5, "Pb": 30.7}}, "structure": {"cell": {"a": 8.772, "c": 5.904}, "sites": [["Zr", "4d", "1/3", "2/3", 0], ["Zr", "6g", 0.2448, 0, 0.25], ["Co", "2b", 0, 0, 0], ["Pb", "6g", 0.6054, 0, 0.25]], "relaxed_in": "r²SCAN", "starting_structure": "a calculated one from the Open Quantum Materials Database"}, "ground_state": {"method": "r²SCAN", "program": "our DFT code", "energy_above_hull_meV_per_atom": 0, "magnetic_order": "ferromagnetic"}, "run_times": {"this_property": ["Our DFT code, r²SCAN single point with Bader charges (18 atoms, 432 k-points, spin-polarised): 97 s on 16 vCPUs (AMD EPYC)."]}}